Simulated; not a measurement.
{"formula": "RbPaSe2Cl", "space_group": "P2_1/m", "property": "magnetic ground state among collinear orders", "method": {"name": "r²SCAN+rVV10", "program": "dft", "known_error": "On compounds of Ce, Yb and the actinides in our tests, it told rightly whether a magnet has a net moment or is an antiferromagnet in 29 of 41, and gave moments to 30 of 43 that have no magnetic order. Its competing phases and elements may have used any of our builds. Put on one zero, their energies agreed within 0.13 meV per atom in nine of ten, but about one magnetic run in fifty ended in another state."}, "notes": ["The moments are spins alone, and a site's is that within a sphere whose radius is about 0.4 of its atom's shortest bond.", "The values with spin–orbit coupling rest on a further run, with no atom moved and the spins started along c. All the others leave it out.", "Few compounds of Pa have been made, so a missing competing phase is likelier than usual.", "A partly filled 5f shell has several states in r²SCAN, and a calculation can end in one that is up to 0.1 eV per atom above the lowest, with another gap and another ranking of the magnetic orders.", "The moments on protactinium are the spins alone, without the orbital moment, which opposes the spin and is usually as large or larger. The real moments on protactinium, and their order, may be quite different, or they may vanish.", "r²SCAN puts the filled 5f levels of protactinium too high and the empty ones too low, so the real gap may be much wider than r²SCAN's.", "With spin–orbit coupling a gap in r²SCAN+rVV10 is usually too narrow, so it needn't be nearer the real one than the gap without."], "caution": "Some of these results are doubtful; see the notes after them.", "structure": {"cell": {"a": 9.093, "b": 4.239, "c": 9.092, "beta": 103.46}, "sites": [["Rb", "2e", 0.235, 0.25, 0.318], ["Pa", "2e", 0.3389, 0.25, 0.8245], ["Se", "2e", 0.6339, 0.25, 0.3709], ["Se", "2e", 0.664, 0.25, 0.9553], ["Cl", "2e", 0.0399, 0.25, 0.7488]], "relaxed_in": "r²SCAN+rVV10", "starting_structure": "a calculated one from the Alexandria database"}, "values": {"magnetic_order": "antiferromagnetic", "kind_of_order_is_decided_in_this_method": false, "net_moment_μB_per_formula_unit": 0.0, "site_moments_μB": {"Pa": [0.93, -0.93]}, "with_spin_orbit": {"sizes_of_spin_moments_μB": {"Pa": 0.84}}, "without_it_on_the_same_k_points": {"sizes_of_spin_moments_μB": {"Pa": 0.93}}, "list_of_orders": [{"order": "the ground state's order (spins opposed in all of the Pa–Pa pairs at 4.24 Å, half at 4.35 Å, half at 7.48 Å and half at 7.77 Å)", "energy_meV_per_magnetic_atom": -0.9}, {"order": "spins opposed in none of the Pa–Pa pairs at 4.24 Å, none at 4.35 Å, none at 7.48 Å and all at 7.77 Å", "energy_meV_per_magnetic_atom": 0.0}, {"order": "parallel spins", "energy_meV_per_magnetic_atom": 0}, {"order": "spins opposed in none of the Pa–Pa pairs at 4.24 Å, none at 4.35 Å, all at 7.48 Å and none at 7.77 Å", "energy_meV_per_magnetic_atom": 0.0}]}, "ground_state": {"method": "r²SCAN+rVV10", "program": "dft", "energy_above_hull_meV_per_atom": 45}, "notes_on_the_results": {"notes": ["By their coarse meshes of k-points, the list's energies can be several meV off.", "The lowest orders that were compared lie within 1 meV per magnetic atom of each other, so in this method the crystal would order only below about 10 K, if at all, unless other pairs of spins couple more strongly.", "The magnetic order is undecided, since the lowest states are too close to rank with confidence. One of them has a net moment of 1.0 μB per formula unit, and the values are for another. Spins are opposed in all of the Pa–Pa pairs at 4.24 Å and in half at 4.35 Å. The spins form (010) layers 2.1 Å apart, two up and two down.", "This is the lowest state found from 17 collinear starts. The list's distances and energies, per Pa, are from rougher runs with fewer k-points, on one structure close to the final one. With the two compared states relaxed and with the full k-points, this state lies 0.9 meV per Pa below parallel spins. In the rougher runs, an opposed order at −0.9 meV per Pa has a gap in r²SCAN+rVV10 that is 0.11 eV wider than parallel spins'. The list leaves out further states, from 0.0 up."]}}